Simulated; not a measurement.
{"formula": "SrRhGe3", "space_group": "I4mm", "property": "core-level shift in X-ray photoemission", "of": {"line": "Ge 3d", "reference": "germanium, in space group 227"}, "method": {"name": "r²SCAN without spin–orbit coupling, with a core electron lifted to the Fermi level on one atom in a supercell of 40 atoms, and the valence electrons relaxed (ΔSCF). Our own script subtracts the reference crystal's result", "program": "VASP 6.6.1, with our DFT code and pydefect 0.10.1 for a charged supercell's images", "known_error": "In our tests on 43 lines of metals it missed the measured shifts by 0.3 eV on average, and Pd's and Pt's in intermetallics were about 0.6 too high."}, "notes": ["The reference is counted from its valence band's top, so the shift is higher than it would be from its Fermi level, by up to its gap. The reference's hole is corrected for its periodic images, and that is subtracted with it.", "The sites of Ge are numbered as the structure lists them, and a value without a site is the mean over its atoms.", "A positive shift is a higher binding energy than the reference's. The initial-state part is from the level's depth in the ground state, and the screening part is positive where the hole is screened less well than in the reference. Satellites, vibrations and surfaces are left out.", "The level's depth is from the crystal's own cell, and the screening part from two runs of the supercell with the same settings, with the hole and without. There the hole's atom is a species of its own, and the others may have softer PAW files.", "The reference was calculated at its measured structure."], "values": {"binding_energy_from_the_fermi_level_eV": 28.72, "binding_energy_shift_eV": -0.64, "initial_state_part_eV": -0.27, "screening_part_eV": -0.37, "binding_energy_from_the_fermi_level_by_site_eV": {"Ge1": 28.65, "Ge2": 28.76}, "binding_energy_shift_by_site_eV": {"Ge1": -0.71, "Ge2": -0.6}, "initial_state_part_by_site_eV": {"Ge1": -0.29, "Ge2": -0.26}, "screening_part_by_site_eV": {"Ge1": -0.42, "Ge2": -0.34}, "counted_from": "the Fermi level", "reference_counted_from": "the valence band's top"}, "structure": {"cell": {"a": 4.454, "c": 10.135}, "sites": [["Sr", "2a", 0, 0, 0], ["Rh", "2a", 0, 0, 0.351], ["Ge", "2a", 0, 0, 0.5904], ["Ge", "4b", 0, 0.5, 0.2468]], "relaxed_in": "r²SCAN", "starting_structure": "a calculated one from the Open Quantum Materials Database"}, "ground_state": {"method": "r²SCAN", "program": "our DFT code", "energy_above_hull_meV_per_atom": 0, "magnetic_order": "none"}, "run_times": {"this_property": ["Our DFT code, r²SCAN DFPT permittivity and Born charges with their ground state (2 atoms, 9×9×9 k-mesh, further k-points of its own for the field's response): 6 s on 4 vCPUs (AMD EPYC).", "pydefect, image-charge correction: 3 s on 4 vCPUs (AMD EPYC).", "Its runs, timed or not, include those on its reference."]}}